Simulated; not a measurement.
{"formula": "SrAu10Zn2", "space_group": "Fmmm", "property": "optical response and colour of a metal", "method": {"name": "r²SCAN", "program": "dft", "known_error": "In our tests on 21 metals, its reflectance near 633 nm missed the measured one by 4 percentage points in the median, but by 19 to 28 in copper, TiN and AuAl₂, and in an earlier test by 38 in VN."}, "notes": ["The spectrum is that of independent particles, without local fields or spin–orbit coupling. The free electrons' damping isn't calculated, but taken as 0.1 eV. The transitions between bands are smeared by 0.1 eV, and their lifetimes, which would smooth peaks and dips, are left out.", "A reflectance is a flat surface's at normal incidence, and the colour is that of its mirror reflection in daylight. They and ε are means over polarisations. The film is free-standing and has that mean ε, and the sunlight is AM1.5G. The sphere is far smaller than the wavelength, and a value for a range is a mean over photon energy.", "r²SCAN puts the filled d bands of Au too high, so any transitions from them begin too low, in a true metal by some tenths of an eV.", "The lowest plasmon is taken as the first energy at which ε₁ rises through zero with an ε₂ under 2, or under 5 if that zero is sharp."], "structure": {"cell": {"a": 5.486, "b": 12.717, "c": 13.972}, "sites": [["Sr", "4a", 0, 0, 0], ["Au", "8e", 0.25, 0.25, 0], ["Au", "16m", 0, 0.1105, 0.3794], ["Au", "16m", 0, 0.166, 0.174], ["Zn", "8d", 0.25, 0, 0.25]], "relaxed_in": "r²SCAN", "starting_structure": "a calculated one from the Alexandria database"}, "values": {"unscreened_plasma_energy_of_free_electrons_eV": 5.14, "least_unscreened_plasma_energy_over_polarisations_eV": 4.88, "polarisation_of_plasmon_and_onset": "along a", "lowest_plasmon_eV": null, "interband_onset_eV": null, "reflectance_percent": {"450 nm": 58, "550 nm": 73, "633 nm": 77, "650 nm": 77}, "permittivity_at_633_nm": {"ε1": -18, "ε2": 14}, "interband_ε2": {"0.5 eV": 93, "0.75 eV": 64, "1 eV": 49, "1.25 eV": 39, "1.5 eV": 28, "2 eV": 12, "3 eV": 6.3, "5 eV": 5.1}, "plasmonic_quality_−ε1/ε2_at_633_nm": 1.3, "colour_CIELAB": {"L*": 88, "a*": -2, "b*": 12, "C*": 12}, "sunlight_absorbed_by_an_opaque_piece_percent": 27, "daylight_through_a_10_nm_film_percent": 34, "width_of_hyperbolic_range_eV": 0.0, "absorption_of_a_small_sphere_in_water_um2_per_um3": {"400 to 700 nm": 26, "700 to 1350 nm": 2.9}, "mean_interband_ε2_from_800_to_2500_nm": 52}, "ground_state": {"method": "r²SCAN", "program": "dft", "energy_above_hull_meV_per_atom": 19, "magnetic_order": "none"}, "notes_on_the_results": {"notes": ["The free electrons' plasma energy is 5.14 eV (5.5 along a, 4.9 along b and 5.0 along c). The plasmon is given for light polarised along a, where the crystal conducts best. That polarisation's ε₁ first rises through zero at 6.81 eV, but with an ε₂ of 3.0 that is too damped to count as a plasmon. With such a loss a zero counts only if its width is under a fifth of its energy, and this one's width is more than that energy. That polarisation has no plasmon up to 22 eV.", "For light polarised along a, the ε₂ of the transitions between bands is already over 1 at 0.3 eV, the lowest energy that is looked at, so no onset is given.", "At 633 nm, depending on the polarisation, it reflects 77% along a, 75% along b and 78% along c, a contrast of 2 points by the unrounded values.", "The absorption of a small sphere of it in water has no strong, clear peak between 0.5 and 5 eV, but rises to 85 μm² per μm³ by 5 eV. The sphere's plasmon needs ε₁ near −3.5 and a small ε₂.", "From 6.50 eV to 6.80 eV, ε₁ is negative for one polarisation and positive for another. But to count as hyperbolic it has to be larger in size than ε₂ in both, and no such range is 0.05 eV wide. Within that stretch it comes nearest at 6.57 eV, where ε is −0.13 + 3.1i along a, 0.13 + 3.2i along b and 0.04 + 2.9i along c."]}, "run_times": {"this_property": ["r²SCAN single point with independent-particle optics (13 atoms, 256 k-points, 128-point k-mesh for the optics, 189 bands, k·p interpolation between the k-points): 2.1 min on 4 vCPUs (AMD EPYC)."]}}